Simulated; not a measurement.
{"formula": "ZnAlF5", "space_group": "Immm", "property": "lattice thermal conductivity", "of": {"temperature_K": 300}, "method": {"name": "harmonic phonons by finite displacements in r²SCAN", "program": "Our DFT code for the forces and phonopy 4.13 for the interpolation, with our own scripts for the force constants and sums", "known_error": "In our tests of r²SCAN, 11 of 136 crystals with a measured structure had an imaginary mode, and in 7 crystals whose lowest mode was at 20i to 73i cm⁻¹, VASP's lay within 9 cm⁻¹ of it."}, "notes": ["Wavevectors q are in the reciprocal axes of the conventional cell.", "The remaining notes are on the crystal's structure and ground state.", "The gap of a halide in r²SCAN is typically 25 to 35% too narrow, by our tests."], "caution": "Some of these results are doubtful; see the notes after them.", "values": {"conductivity_W_per_m_K": null}, "structure": {"cell": {"a": 3.538, "b": 6.165, "c": 7.375}, "sites": [["Zn", "2a", 0, 0, 0], ["Al", "2c", 0.5, 0.5, 0], ["F", "2d", 0.5, 0, 0.5], ["F", "4h", 0, 0.2946, 0.5], ["F", "4i", 0, 0, 0.2572]], "relaxed_in": "r²SCAN", "starting_structure": "a calculated one, made by putting other elements into a structure from the Materials Project or the Crystallography Open Database and relaxing it with the learned potential PET-OMat"}, "ground_state": {"method": "r²SCAN", "program": "our DFT code", "energy_above_hull_meV_per_atom": 43, "magnetic_order": "none"}, "notes_on_the_results": {"notes": ["No conductivity was calculated, since the Boltzmann equation needs every phonon to be real.", "There are imaginary modes at 4 of the 12 wavevectors that were calculated. The lowest calculated mode is 50i cm⁻¹ at q = (1/2, 1/2, 0). It has 100% of its kinetic energy on F. F moves furthest. So the crystal would distort at 0 K, unless zero-point motion prevents it. Heat can make such a structure stable, which harmonic phonons can't show."]}, "run_times": {"this_property": ["Our DFT code, r²SCAN single point, 39 runs: from 7 s (7 atoms, 192 k-points) to 17 s (14 atoms, 96 k-points) on 4 vCPUs (AMD EPYC), summing to 7.5 min.", "Our DFT code, r²SCAN single point, 40 runs (28 atoms, 48 k-points): 8 to 14 s each on 16 vCPUs (AMD EPYC), summing to 7.2 min.", "Our DFT code, r²SCAN DFPT permittivity and Born charges with their ground state (7 atoms, 144 k-points, further k-points of its own for the field's response): 11 s on 4 vCPUs (AMD EPYC).", "phonopy, phonon spectrum and thermal properties from given force constants (7 atoms): 3 s on 4 vCPUs (AMD EPYC).", "phonopy, phonon density of states from given force constants (7 atoms): 2 s on 4 vCPUs (AMD EPYC).", "Together these used 2.4 vCPU-hours."]}}